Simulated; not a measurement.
{"formula": "RbHgRhF6", "space_group": "P312", "property": "relaxed structure and formation energy", "method": {"name": "r²SCAN", "program": "dft", "known_error": "On oxides and halides in our tests, it missed measured formation enthalpies by 0.07 eV per atom and volumes by 1% on average. Its competing phases and elements may have used any of our builds. Put on one zero, their energies agreed within 0.13 meV per atom in nine of ten, but about one magnetic run in fifty ended in another state."}, "notes": ["A learned potential took the relaxation's first steps, and DFT finished it. No distortion of lower symmetry was looked for, except any that an order of spins or orbitals brings, so the crystal may be unstable against one.", "The values with spin–orbit coupling rest on a further run, with no atom moved. All the others leave it out.", "The hull is built from a list of measured and predicted phases of these elements, in the same method. Most of those were relaxed by a learned potential and then loosely by DFT, which in a few left the potential's cell as it was.", "In our tests the cohesive energies of 22 transition metals missed by 0.4 eV per atom on average, and a compound carries its elements' errors in proportion.", "The formation energy is relative to bcc Rb, solid Hg, fcc Rh and F₂ molecules.", "Our list of phases has no other structure of this formula, so none was compared.", "In our tests on compounds of Rh, Ir, Pd, Pt or Au with oxygen or a halogen, the gap in r²SCAN was typically 30 to 50% narrower than HSE06's, which may itself be too wide."], "values": {"formation_energy_eV_per_atom": -2.048, "energy_above_hull_meV_per_atom": 6, "cohesive_energy_eV_per_atom": 3.37, "band_gap_eV": 1.98, "gap_is_direct": false, "least_direct_gap_eV": 2.05, "density_g_per_cm3": 4.91, "volume_Å3_per_atom": 18.9, "magnetic_order": "none", "formation_energy_with_spin_orbit_eV_per_atom": -2.043, "band_gap_with_spin_orbit_eV": 1.88, "least_direct_gap_with_spin_orbit_eV": 1.96, "dimensions_of_bonding": 3, "is_polar": false, "nearest_neighbours_Å": {"Rh–F": 1.98, "Hg–F": 2.33, "Rb–F": 2.8}, "neighbours": {"Rb": "6 F at 2.80 Å [RbF₆ octahedron, angles 83 to 104°]", "Hg": "6 F at 2.33 Å [HgF₆ octahedron, angles 70 to 100°]", "Rh": "6 F at 1.98 Å [RhF₆ octahedron, angles 85 to 93°]", "F": "1 Rh at 1.98 Å, 1 Hg at 2.33 Å (Rh–F–Hg 102°) and 1 Rb at 2.80 Å"}, "shortest_distances_of_other_pairs_Å": {"Hg–Rh": 3.36}, "lowest_mixture_of_other_formulas": [{"formula": "Rb2RhF6", "space_group": "P-3m1", "share_of_atoms": 0.5, "formation_energy_eV_per_atom": -2.463, "structure_is_from": "the Materials Project"}, {"formula": "RhF3", "space_group": "R-3c", "share_of_atoms": 0.222, "formation_energy_eV_per_atom": -1.811, "structure_is_from": "the Materials Project"}, {"formula": "HgF2", "space_group": "Fm-3m", "share_of_atoms": 0.167, "formation_energy_eV_per_atom": -1.614, "structure_is_from": "the Materials Project"}, {"formula": "HgF", "space_group": "I4/mmm", "share_of_atoms": 0.111, "formation_energy_eV_per_atom": -1.358, "structure_is_from": "the Materials Project"}], "energy_above_that_mixture_meV_per_atom": 6}, "structure": {"cell": {"a": 5.828, "c": 5.783}, "sites": [["Rb", "1a", 0, 0, 0], ["Hg", "1d", "1/3", "2/3", 0.5], ["Rh", "1f", "2/3", "1/3", 0.5], ["F", "6l", 0.3885, 0.0445, 0.6878]], "relaxed_in": "r²SCAN", "before_relaxation": {"source": "a calculated one from the Alexandria database", "space_group": "P312", "cell": {"a": 5.979, "c": 5.67}, "sites": [["Rb", "1a", 0, 0, 0], ["Hg", "1d", "1/3", "2/3", 0.5], ["Rh", "1f", "2/3", "1/3", 0.5], ["F", "6l", 0.3909, 0.0462, 0.6918]]}}, "notes_on_the_results": {"notes": ["Through its 6 F, Hg shares edges with 3 Rh. Through its 6 F, Rh shares edges with 3 Hg. That count leaves out Rb.", "No moments survive from a start with parallel spins.", "The band gap is indirect, from L to Γ. The least direct gap lies at Γ."]}, "run_times": {"relaxation_and_ground_state": ["The learned potential PET-MAD, first guess at the structure, which DFT may not use (9 atoms): 12 s on 4 vCPUs (Intel Xeon).", "r²SCAN single point, 3 runs (9 atoms): from 7 s (4×4×4 k-mesh) to 10 s (4×4×4 k-mesh, spin-polarised) on 4 vCPUs (AMD EPYC), summing to 26 s.", "r²SCAN relaxation (9 atoms, 4×4×4 k-mesh, 6 steps): 10 s on 4 vCPUs (AMD EPYC).", "r²SCAN single point with band energies, 2 runs (9 atoms, 4×4×4 k-mesh): 8 s (bands at 21 k-points) and 11 s (bands at 63 k-points) on 4 vCPUs (AMD EPYC).", "r²SCAN+SOC single point with band energies (9 atoms, 4×4×4 k-mesh, bands at 10 k-points): 14 s on 4 vCPUs (AMD EPYC).", "Together these used 5.4 vCPU-minutes."]}}